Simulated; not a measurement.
{"formula": "Rb2Nb6VCl18", "space_group": "R-3", "property": "effective masses", "method": {"name": "r²SCAN+U without spin–orbit coupling or phonons, as the bare bands' conductivity masses, averaged over each edge's carriers at 300 K", "program": "The DFT code and BoltzTraP2 26.3.1"}, "notes": ["A carrier's mass is the harmonic mean over directions.", "The distance to the next band is the least at one k-point, among the states within 0.1 eV of the edge.", "A density-of-states mass is that of one band with both spins which would hold as many carriers.", "The moments are held in their order, which a real crystal may have lost at 300 K. Another order, even of nearly the same energy, can halve or double a heavy mass.", "These masses can depend strongly on the U, and with the same U two codes differed by a quarter in one of our tests. Real carriers in such a crystal may hop as small polarons, which are left out.", "Coordinates of k are in the reciprocal axes of the conventional cell.", "The remaining notes are on the crystal's structure and ground state.", "In our tests on five chlorides and bromides, the gap in r²SCAN with a U was up to 1.5 eV too narrow.", "r²SCAN+U can choose the wrong magnetic order, or give one to a crystal that really has none."], "caution": "Some of these results are doubtful; see the notes after them.", "structure": {"cell": {"a": 9.256, "c": 25.409}, "sites": [["Rb", "6c", 0, 0, 0.277], ["Nb", "18f", 0.045, 0.2009, 0.5469], ["V", "3a", 0, 0, 0], ["Cl", "18f", 0.0242, 0.2374, 0.9418], ["Cl", "18f", 0.0471, 0.2469, 0.1672], ["Cl", "18f", 0.0521, 0.2364, 0.3894]], "relaxed_in": "r²SCAN+U (U = 1 eV on V)", "starting_structure": "a calculated one from the Materials Cloud three-dimensional crystals database, as copied in the data set Massive Atomic Diversity"}, "values": {"electron_mass_mₑ": 21, "electron_density_of_states_mass_mₑ": 17, "effective_density_of_conduction_states_at_300_K_per_cm3": 1.8e+21, "conduction_bottom_at": "near k = (0.32, −0.19, 0.98)", "distance_to_the_next_conduction_band_of_its_spin_eV": 0.0, "distance_to_the_conduction_bottom_of_the_other_spin_eV": 0.0, "hole_mass_mₑ": 7.4, "hole_masses_by_direction_mₑ": {"in the ab plane": 13, "along c": 4.0}, "hole_density_of_states_mass_mₑ": 4.2, "effective_density_of_valence_states_at_300_K_per_cm3": 2.2e+20, "valence_top_at": "zone-boundary point k = (0, 0, 1.5)", "distance_to_the_next_valence_band_of_its_spin_eV": 0.16, "distance_to_the_valence_top_of_the_other_spin_eV": 0.01}, "ground_state": {"method": "r²SCAN+U", "program": "dft", "energy_above_hull_meV_per_atom": 0, "magnetic_order": "ferromagnetic", "kind_of_order_is_decided_in_this_method": false}, "notes_on_the_results": {"notes": ["The conduction band comes within 0.02 eV of its bottom at the zone-boundary point k = (0, 0, 1.5) too.", "The remaining notes are on the crystal's structure and ground state.", "The magnetic order is undecided, since the lowest states are too close to rank with confidence. The spins lie 9.3 Å or more apart and hardly couple, so they would be paramagnetic at all but the lowest temperatures."], "on_the_method": {"known_error": "We have no test on magnets or on bands as narrow as its electrons' and holes', whose masses depend strongly on the functional and the U, and whose real carriers often hop as small polarons."}}, "run_times": {"this_property": ["r²SCAN+U single point with band energies, 5 runs (27 atoms, 4×4×4 k-mesh, spin-polarised): from 26 s (bands at 18 k-points) to 3.7 min (bands at 320 k-points) on 16 vCPUs (AMD EPYC), summing to 9.7 min.", "BoltzTraP2, band interpolation and Boltzmann transport (27 atoms, 21 bands, 122 irreducible k-points): 4 s on 4 vCPUs (AMD EPYC).", "Together these used 2.6 vCPU-hours."]}}